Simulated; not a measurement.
{"formula": "CrCoIr2", "space_group": "Pmm2", "property": "Bader charges", "method": {"name": "r²SCAN, with Bader's analysis of the density", "program": "our DFT code", "known_error": "In our tests on over 100 crystals, our DFT code's and VASP's mean charges of an element differed by 0.01 e in the median, and by about 0.3 e at most, in perchlorates, where our DFT code's match a calculation with all the electrons."}, "notes": ["A Bader charge is not an oxidation state: in a salt it's usually smaller, and in an alloy it also counts how the atoms share the space.", "Our own script averages the atoms' charges, and gives any maximum of the density on a bond between two like atoms of a non-metal or metalloid to those atoms.", "Electrons between the atoms, as in an electride, count as an atom's unless the density has a maximum there.", "The values leave out spin–orbit coupling.", "The remaining notes are on the crystal's structure and ground state.", "r²SCAN puts the magnetic metals Cr, Fe and Co too low in energy beside many of their compounds, so one that has been made can seem unstable, most of all where that element is among its competing phases.", "r²SCAN can give a metal moments that are too large, or that the real one lacks, and can choose the wrong order."], "caution": "The crystal's structure or ground state is in some doubt; see the notes after the results.", "values": {"mean_charges_e": {"Cr": 0.99, "Co": 0.39, "Ir": -0.69}, "mean_basin_volumes_Å3": {"Cr": 9.0, "Co": 9.8, "Ir": 16.6}}, "structure": {"cell": {"a": 2.739, "b": 4.197, "c": 4.525}, "sites": [["Cr", "1a", 0, 0, 0], ["Co", "1b", 0, 0.5, 0.3382], ["Ir", "1c", 0.5, 0, 0.4853], ["Ir", "1d", 0.5, 0.5, 0.8493]], "relaxed_in": "r²SCAN", "starting_structure": "a calculated one from the Open Quantum Materials Database"}, "ground_state": {"method": "r²SCAN", "program": "our DFT code", "energy_above_hull_meV_per_atom": 113, "magnetic_order": "ferrimagnetic", "kind_of_order_is_decided_in_this_method": false}, "notes_on_the_results": {"notes": ["The remaining notes are on the crystal's structure and ground state.", "Another structure of this formula, one from OQMD in space group Pmmn, lies 61 meV per atom below the crystal.", "The magnetic order is undecided, since the lowest states are too close to rank with confidence."]}, "run_times": {"this_property": ["Our DFT code, r²SCAN single point with Bader charges (4 atoms, 4,096 k-points, spin-polarised): 58 s on 16 vCPUs (AMD EPYC)."]}}